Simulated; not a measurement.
{"formula": "Y3ScZn8", "space_group": "R3m", "property": "electric field gradients and quadrupole couplings", "method": {"name": "r²SCAN", "program": "dft", "known_error": "In our tests on 74 crystals, 83 quadrupole couplings of various elements lay typically 10% from the measured ones, and within 25% four times in five, though small ones can be far off."}, "notes": ["The gradients are for atoms at rest. Vzz is the tensor's principal value of largest size. A coupling is the size of eQVzz/h, for the isotope's tabulated quadrupole moment Q (Stone, IAEA, INDC(NDS)-0833, 2021). A site's number counts its element's sites in the structure's order."], "structure": {"cell": {"a": 5.372, "c": 26.313}, "sites": [["Y", "3a", 0, 0, 0], ["Y", "3a", 0, 0, 0.1258], ["Y", "3a", 0, 0, 0.5048], ["Sc", "3a", 0, 0, 0.6287], ["Zn", "3a", 0, 0, 0.3144], ["Zn", "3a", 0, 0, 0.8147], ["Zn", "9b", 0.1665, 0.8335, 0.8991], ["Zn", "9b", 0.1677, 0.8323, 0.3967]], "relaxed_in": "r²SCAN", "starting_structure": "a calculated one from the Alexandria database"}, "values": {"sites": {"Y1": {"Vzz_1e21_V_per_m2": 0.16, "asymmetry": 0.0}, "Y2": {"Vzz_1e21_V_per_m2": -0.05, "asymmetry": 0.0}, "Y3": {"Vzz_1e21_V_per_m2": 0.41, "asymmetry": 0.0}, "Sc": {"Vzz_1e21_V_per_m2": -0.04}, "Zn1": {"Vzz_1e21_V_per_m2": 2.81, "asymmetry": 0.0, "isotope": "67Zn", "quadrupole_coupling_size_MHz": 8.28, "highest_NQR_line_MHz": 2.49}, "Zn2": {"Vzz_1e21_V_per_m2": 2.87, "asymmetry": 0.0, "isotope": "67Zn", "quadrupole_coupling_size_MHz": 8.46, "highest_NQR_line_MHz": 2.54}, "Zn3": {"Vzz_1e21_V_per_m2": 2.79, "asymmetry": 0.17, "isotope": "67Zn", "quadrupole_coupling_size_MHz": 8.22, "highest_NQR_line_MHz": 2.45}, "Zn4": {"Vzz_1e21_V_per_m2": 2.87, "asymmetry": 0.18, "isotope": "67Zn", "quadrupole_coupling_size_MHz": 8.46, "highest_NQR_line_MHz": 2.52}}}, "ground_state": {"method": "r²SCAN", "program": "dft", "energy_above_hull_meV_per_atom": 71, "magnetic_order": "none"}, "notes_on_the_results": {"notes": ["At Y1, Y2, Y3, Zn1, Zn2, Zn3 and Zn4, a coarser mesh of k-points may change the gradient by up to a quarter, or by 0.04 × 10²¹ V/m² where it is small.", "At Sc the asymmetry comes out as 0.00, with Vzz along c (towards a neighbouring Y), and 45Sc's coupling and highest NQR line as 0.195 and 0.042 MHz. Only Vzz is given as a value, and it shows only that the gradient is near zero, since in a metal so small a one may be mostly the k-mesh's noise."]}, "run_times": {"this_property": ["r²SCAN single point with electric field gradients (12 atoms, 864 k-points): 18 s on 16 vCPUs (AMD EPYC).", "r²SCAN single point with electric field gradients (12 atoms, 500 k-points): 31 s on 4 vCPUs (AMD EPYC).", "Together these used 6.9 vCPU-minutes."]}}